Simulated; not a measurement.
{"formula": "OsBe3", "space_group": "I4/mmm", "property": "Mössbauer parameters", "of": {"nucleus": "189Os"}, "method": {"name": "r²SCAN", "program": "dft", "known_error": "These runs use's own PAW data, which differ from the ground state's."}, "notes": ["The parameters are for atoms at rest. Velocities are for the γ ray of 36.2 keV. The coupling is eQVzz, for the ground level's tabulated quadrupole moment Q of +860 mb (Stone, IAEA, INDC(NDS)-0833, 2021).", "The isomer shift is against a source of ¹⁸⁹Ir, from the density at the nucleus by a straight line that is fitted to the measured shifts of 5 sites. So few sites, none of them in an alloy, make the known error itself unsure, and three of them are complex ions, which we calculated in salts of our own choice. We haven't compared this nucleus's calculated couplings with measured ones.", "Spin–orbit coupling is left out, which can move the gradients at and beside Os. In our tests it moved some heavy elements' by next to nothing, and Bi's in Bi₂Se₃ by over half.", "The remaining notes are on the crystal's structure and ground state.", "In an intermetallic compound, boride, carbide or silicide of a transition metal, the gap in r²SCAN can be too wide as well as too narrow."], "values": {"sites": {"Os": {"isomer_shift_mm_per_s": -0.2, "quadrupole_coupling_mm_per_s": -38.27, "Vzz_1e21_V_per_m2": -53.7, "asymmetry": 0, "Vzz_axis": "along c"}}}, "structure": {"cell": {"a": 3.175, "c": 7.505}, "sites": [["Os", "2a", 0, 0, 0], ["Be", "2b", 0, 0, 0.5], ["Be", "4d", 0, 0.5, 0.25]], "relaxed_in": "r²SCAN", "starting_structure": "a calculated one, made by putting other elements into a structure from the Materials Project or the Crystallography Open Database and relaxing it with the learned potential PET-OMat"}, "ground_state": {"method": "r²SCAN", "program": "dft", "energy_above_hull_meV_per_atom": 8, "magnetic_order": "none"}, "notes_on_the_results": {"notes": ["By Löwdin's projections in the DFT code, Os's d orbitals hold 6.98 electrons, and dxy + dx²−y² − (dxz + dyz)/2 − dz² is −0.25, with z along the axis of Vzz. These counts move charge from anions to cations, so they compare only between sites with like neighbours, and to about 0.03 electron. A positive imbalance makes Vzz more positive, but uneven p orbitals, which aren't counted, often outweigh it.", "The remaining notes are on the crystal's structure and ground state.", "The crystal lies 8 meV per atom above another structure of this formula, one from our own calculations in space group Pmmn."]}, "run_times": {"this_property": ["r²SCAN single point with electric field gradients (4 atoms, 972 k-points): 9 s on 4 vCPUs (Intel Xeon).", "r²SCAN single point (4 atoms, 972 k-points): 4 s on 4 vCPUs (Intel Xeon).", "Together these used 52 vCPU-seconds."]}}